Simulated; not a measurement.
{"material": "amorphous SiO₂/largely crystalline HfO₂ with an oxide layer of 75% V and 25% Dy", "family": "dipole layers between amorphous silica and largely crystalline hafnia", "design": {"dopant": "V", "codopant": "Dy", "share": 25}, "added_cations_1e14_per_cm2": {"Dy": 1.81, "V": 5.44}, "method": "Learned potentials made this structure. NEP89 quenched the two films, and PET-MAD relaxed them, and then, with every mass set to 25 u, melted the middle of the stack at 5000 K, held it at 3200 K for 4.5 ps, cooled it to 1400 K in 9 ps and then to 100 K, and relaxed it. r²SCAN in our DFT code at 500 eV (PAW, Γ point, dipole correction) then relaxed it for up to 12 steps, towards 0.12 eV/Å. Atoms tagged 0 stayed where the potentials put them, and those tagged 2 moved as one body. The undoped stacks' and crystalline oxides' values were calculated beforehand in our DFT code, with the same PAW files. A threshold shift is the vacuum step of a blank, which is the same stack with a layer of HfO₂, less this stack's. The learned potential is poor for open 4f shells, so it melted Y in place of Dy, and only the DFT relaxation tells the two apart. There Dy is trivalent, with its 4f electrons held in the core, so their levels are left out of the gap.", "check_against_measurements": "This method missed its check: for six elements, differences between mean shifts were 0.32 V off, where 0.25 was allowed and predicting no change gives 0.44. That supports a large change's direction, and not its size. The other quantities are unchecked. Measured with Dy alone, in other stacks: about −0.25 V from a 1 nm cap, of which an unknown share reached the interface (Van Elshocht et al., Journal of Vacuum Science and Technology B 27, 209, 2009). No measured shift was compared for V.", "limits": "There is no silicon channel, gate metal or fixed charge, and the layer was put at the interface by hand. The potentials have no explicit long-range electrostatics. PET-MAD's energies favour large dipoles more than r²SCAN's do, so it probably exaggerates differences between layers. The slab's free faces can set its gap. The melt's height is fixed by an assumed volume for each oxide, which the added thickness mostly repeats.", "note": "This is one small glass. Its step scatters from glass to glass by 0.6 to 1.2 V, depending on the layer, so only the mean of many is a prediction. A state's shares are as our DFT code divides it among the atoms, and another division would give other shares.", "caution": "Some of these results are doubtful; see the notes after them.", "zero_of_the_shifts": "The blank only adds HfO₂ to HfO₂, which should shift nothing, yet its vacuum step lies 0.26 ± 0.05 V from that of the stack with no layer, for an unknown cause. So the zero of these shifts is unsure by about that much, and those from the blank were mostly more negative than the measured ones. This layer's mean shift is negative from the blank and positive from the stack with no layer, so the calculation doesn't show which way it moves a threshold.", "threshold_shift_of_all_cells_V": {"mean": -0.246, "standard_error": 0.07, "cells": 124, "mean_from_the_stack_with_no_layer": 0.017}, "r2SCAN": {"vacuum_step_hafnia_less_silica_eV": -0.849, "slab_gap_eV": 1.963, "highest_filled_state_shares": {"O": 0.96, "Si": 0.0, "Hf": 0.04, "V": 0.0, "Dy": 0.0}, "lowest_empty_state_shares": {"O": 0.24, "Si": 0.01, "Hf": 0.01, "V": 0.73, "Dy": 0.0}, "threshold_shift_V": -0.446, "largest_force_left_eV_per_angstrom": 0.061, "dopants": {"Dy": {"effective_coordination_number": 5.02, "oxygen_bond_angstrom": 2.232, "share_of_its_oxygens_on_Si": 0.09, "share_of_its_oxygens_on_Hf": 0.45}, "V": {"effective_coordination_number": 3.9, "oxygen_bond_angstrom": 1.722, "share_of_its_oxygens_on_Si": 0.16, "share_of_its_oxygens_on_Hf": 0.6}}, "Si_O_Si_bridges": 45, "oxygens_on_one_Si": 6, "O_O_bonds": 0}, "structure_from_the_learned_potentials": {"cell_angstrom": [10.5, 10.5, 30.0], "elements": "O O Si O O O O Si O O O Si O O O Si O Si Si O O O O O O O Si O Si Si O O O Si O O Si O Si O Si O O O O Si O O Si O Si O O O O Si O O Si O O Si Si O O Si Si O Si Si O O O O Hf O O O O O O O O O Hf Hf O Hf Hf O O Hf O Hf O O O Hf O Hf Hf O O O O O O Hf Hf O O O Hf Hf O O Hf O Hf O O Hf O O O Hf O O O O Hf Hf O Hf O O O Hf O O O O Hf Hf V Dy O O O O V O O O O O O V O O Dy V O V O O O V O O", "tags": "10001001100001100100101100100110101011111001100111110011100001001111001122121112221222121112211211212121222122111212121122221221111222112111212111111111111111111111111111", "positions_angstrom": [[6.354, 9.091, 9.934], [10.329, 9.98, 5.521], [3.38, 1.358, 6.224], [6.757, 5.049, 8.418], [0.94, 9.298, 9.837], [6.169, 8.656, 5.721], [4.841, 9.188, 7.903], [2.27, 8.97, 10.674], [6.208, 4.407, 13.816], [3.032, 5.545, 5.296], [8.821, 7.913, 5.597], [7.364, 7.682, 6.264], [7.902, 3.769, 6.449], [8.358, 7.457, 10.401], [3.367, 1.936, 10.536], [0.332, 0.782, 6.339], [10.494, 8.426, 7.629], [4.274, 2.059, 9.188], [10.331, 9.633, 8.718], [9.469, 2.91, 8.445], [9.121, 4.417, 10.5], [4.723, 3.605, 9.045], [4.735, 6.123, 9.926], [5.441, 0.933, 9.368], [10.488, 4.592, 6.741], [1.016, 7.548, 5.33], [10.222, 3.603, 9.68], [3.54, 8.05, 5.958], [9.413, 3.357, 6.884], [4.05, 6.765, 11.266], [10.279, 3.927, 12.817], [0.295, 0.471, 7.943], [0.442, 2.552, 10.663], [10.304, 8.426, 5.999], [2.632, 7.399, 10.774], [1.853, 0.997, 5.904], [1.726, 0.211, 13.145], [5.48, 9.898, 14.077], [3.55, 2.22, 12.116], [7.84, 3.079, 12.419], [0.787, 2.805, 12.231], [9.912, 2.078, 6.017], [6.963, 6.157, 5.96], [6.212, 4.399, 11.036], [0.868, 4.651, 9.21], [3.625, 4.202, 6.062], [1.872, 6.428, 7.461], [1.865, 9.485, 12.156], [7.722, 8.498, 9.324], [3.629, 9.69, 10.132], [5.645, 4.814, 9.597], [0.597, 1.32, 12.865], [3.558, 1.579, 7.831], [3.666, 2.724, 5.372], [5.08, 2.535, 12.464], [5.05, 9.846, 9.356], [3.204, 0.958, 13.134], [4.324, 0.111, 5.757], [2.386, 6.914, 5.978], [5.187, 4.408, 6.429], [7.48, 7.823, 7.864], [8.484, 7.301, 12.004], [4.714, 9.126, 6.302], [2.556, 3.998, 7.285], [2.889, 9.818, 17.068], [8.866, 4.304, 12.088], [6.295, 3.61, 12.449], [2.338, 3.256, 12.464], [6.7, 4.818, 6.806], [1.29, 4.928, 7.697], [9.732, 7.685, 12.944], [8.81, 9.71, 9.226], [6.382, 5.694, 24.64], [1.132, 8.448, 22.879], [9.734, 10.1, 19.098], [1.124, 5.72, 22.688], [9.308, 1.225, 19.998], [1.892, 6.088, 14.657], [9.825, 9.109, 21.06], [4.636, 8.449, 22.868], [4.634, 0.474, 22.683], [6.382, 0.443, 24.635], [7.425, 6.384, 19.67], [2.879, 5.695, 24.634], [9.884, 9.567, 23.177], [8.13, 1.73, 24.272], [2.888, 9.103, 21.046], [8.131, 6.979, 24.27], [6.606, 5.303, 15.505], [2.8, 6.638, 20.823], [3.514, 1.196, 19.758], [4.632, 1.732, 24.266], [4.63, 3.198, 22.877], [4.58, 7.771, 20.697], [4.522, 3.707, 18.929], [9.882, 8.132, 24.704], [4.564, 8.794, 19.068], [2.999, 5.131, 19.425], [6.38, 8.135, 24.691], [10.102, 4.935, 19.42], [4.632, 6.984, 24.261], [3.899, 7.885, 14.224], [6.38, 2.884, 24.701], [6.378, 3.888, 21.009], [1.128, 3.195, 22.876], [9.879, 5.69, 24.64], [8.138, 8.444, 22.879], [8.546, 7.855, 14.648], [9.877, 4.314, 23.17], [9.878, 2.882, 24.697], [6.457, 1.956, 19.445], [8.306, 8.67, 19.081], [8.181, 2.698, 20.634], [2.878, 4.316, 23.17], [8.0, 8.35, 16.652], [2.885, 8.134, 24.691], [3.026, 9.967, 19.0], [9.885, 0.442, 24.649], [1.143, 7.737, 20.666], [4.485, 5.542, 15.357], [2.879, 2.884, 24.697], [2.885, 9.567, 23.166], [8.137, 0.468, 22.692], [4.633, 5.719, 22.684], [3.083, 3.92, 21.032], [1.13, 1.731, 24.269], [2.886, 0.443, 24.633], [9.955, 6.558, 20.665], [1.2, 3.607, 18.944], [6.564, 6.252, 17.398], [6.314, 4.782, 18.922], [6.382, 4.316, 23.171], [8.128, 3.191, 22.877], [1.129, 6.981, 24.268], [8.321, 3.935, 19.04], [9.761, 3.911, 21.094], [8.129, 5.719, 22.688], [8.223, 7.695, 20.916], [1.246, 6.273, 18.901], [4.818, 6.092, 19.513], [1.127, 0.472, 22.688], [9.244, 10.012, 14.779], [6.388, 9.567, 23.166], [4.557, 2.59, 20.578], [7.95, 7.251, 17.894], [3.742, 0.46, 15.617], [7.399, 8.259, 12.816], [4.984, 7.934, 11.912], [0.014, 8.084, 15.74], [3.802, 5.712, 12.493], [3.481, 6.216, 14.204], [1.575, 10.264, 14.692], [6.556, 3.721, 17.001], [2.483, 2.156, 16.442], [6.403, 7.357, 14.809], [5.371, 1.108, 16.889], [1.068, 9.163, 19.197], [0.101, 9.796, 15.669], [8.498, 5.961, 15.24], [8.208, 5.737, 12.406], [0.829, 6.2, 16.555], [6.609, 1.955, 17.63], [2.667, 4.884, 17.249], [1.713, 3.447, 17.216], [0.358, 4.04, 16.433], [6.409, 8.585, 21.184], [9.368, 6.287, 17.833], [5.59, 8.358, 13.57], [7.978, 1.169, 17.364], [10.414, 0.007, 17.197]]}, "structure_after_r2SCAN": {"cell_angstrom": [10.5, 10.5, 30.0], "elements": "O O Si O O O O Si O O O Si O O O Si O Si Si O O O O O O O Si O Si Si O O O Si O O Si O Si O Si O O O O Si O O Si O Si O O O O Si O O Si O O Si Si O O Si Si O Si Si O O O O Hf O O O O O O O O O Hf Hf O Hf Hf O O Hf O Hf O O O Hf O Hf Hf O O O O O O Hf Hf O O O Hf Hf O O Hf O Hf O O Hf O O O Hf O O O O Hf Hf O Hf O O O Hf O O O O Hf Hf V Dy O O O O V O O O O O O V O O Dy V O V O O O V O O", "tags": "10001001100001100100101100100110101011111001100111110011100001001111001122121112221222121112211211212121222122111212121122221221111222112111212111111111111111111111111111", "positions_angstrom": [[6.337, 9.073, 9.943], [10.329, 9.98, 5.521], [3.38, 1.358, 6.224], [6.757, 5.049, 8.418], [0.934, 9.304, 9.847], [6.169, 8.656, 5.721], [4.841, 9.188, 7.903], [2.255, 8.944, 10.689], [6.263, 4.369, 13.832], [3.032, 5.545, 5.296], [8.821, 7.913, 5.597], [7.364, 7.682, 6.264], [7.902, 3.769, 6.449], [8.303, 7.454, 10.45], [3.352, 1.932, 10.541], [0.332, 0.782, 6.339], [10.494, 8.426, 7.629], [4.266, 2.058, 9.195], [10.331, 9.633, 8.718], [9.469, 2.91, 8.445], [9.14, 4.402, 10.509], [4.723, 3.605, 9.045], [4.707, 6.118, 9.92], [5.422, 0.921, 9.384], [10.488, 4.592, 6.741], [1.016, 7.548, 5.33], [10.232, 3.585, 9.686], [3.54, 8.05, 5.958], [9.413, 3.357, 6.884], [3.993, 6.708, 11.273], [10.235, 3.834, 12.84], [0.295, 0.471, 7.943], [0.427, 2.512, 10.667], [10.304, 8.426, 5.999], [2.589, 7.365, 10.771], [1.853, 0.997, 5.904], [1.726, 0.156, 13.185], [5.318, 9.77, 14.148], [3.521, 2.192, 12.131], [7.802, 3.028, 12.356], [0.751, 2.733, 12.246], [9.912, 2.078, 6.017], [6.963, 6.157, 5.96], [6.186, 4.425, 11.05], [0.88, 4.628, 9.209], [3.625, 4.202, 6.062], [1.872, 6.428, 7.461], [1.874, 9.436, 12.185], [7.71, 8.486, 9.337], [3.62, 9.656, 10.146], [5.636, 4.82, 9.597], [0.584, 1.245, 12.875], [3.558, 1.579, 7.831], [3.666, 2.724, 5.372], [5.04, 2.552, 12.472], [5.035, 9.832, 9.365], [3.19, 0.927, 13.15], [4.324, 0.111, 5.757], [2.386, 6.914, 5.978], [5.187, 4.408, 6.429], [7.48, 7.823, 7.864], [8.429, 7.262, 12.051], [4.714, 9.126, 6.302], [2.556, 3.998, 7.285], [2.967, 9.714, 17.168], [8.85, 4.25, 12.087], [6.278, 3.6, 12.446], [2.293, 3.204, 12.49], [6.7, 4.818, 6.806], [1.29, 4.928, 7.697], [9.66, 7.696, 12.993], [8.808, 9.688, 9.228], [6.554, 5.449, 24.773], [1.304, 8.203, 23.012], [9.926, 9.886, 19.27], [1.296, 5.475, 22.821], [9.403, 1.046, 20.039], [1.851, 5.851, 14.76], [9.998, 8.918, 21.188], [4.808, 8.205, 23.0], [4.807, 0.23, 22.815], [6.555, 0.199, 24.768], [7.6, 6.213, 19.762], [3.052, 5.45, 24.767], [10.057, 9.323, 23.31], [8.302, 1.486, 24.405], [3.061, 8.919, 21.163], [8.303, 6.735, 24.402], [6.561, 5.226, 15.572], [2.976, 6.447, 21.006], [3.739, 0.999, 19.862], [4.804, 1.488, 24.399], [4.803, 2.954, 23.01], [4.741, 7.603, 20.826], [4.657, 3.555, 19.058], [10.054, 7.888, 24.837], [4.708, 8.576, 19.157], [3.169, 4.957, 19.606], [6.552, 7.89, 24.824], [10.232, 4.801, 19.517], [4.804, 6.74, 24.394], [3.817, 7.662, 14.272], [6.552, 2.64, 24.834], [6.544, 3.666, 21.133], [1.3, 2.951, 23.009], [10.051, 5.446, 24.773], [8.31, 8.2, 23.012], [8.5, 7.753, 14.723], [10.049, 4.07, 23.302], [10.051, 2.638, 24.83], [6.621, 1.866, 19.438], [8.456, 8.511, 19.196], [8.342, 2.552, 20.706], [3.051, 4.071, 23.302], [8.059, 8.246, 16.752], [3.057, 7.889, 24.824], [3.206, 9.785, 19.108], [10.057, 0.197, 24.781], [1.324, 7.548, 20.804], [4.441, 5.324, 15.338], [3.052, 2.639, 24.829], [3.057, 9.322, 23.298], [8.31, 0.224, 22.824], [4.805, 5.475, 22.817], [3.248, 3.703, 21.172], [1.302, 1.486, 24.401], [3.058, 0.198, 24.766], [10.11, 6.384, 20.795], [1.388, 3.478, 19.124], [6.674, 6.125, 17.512], [6.46, 4.628, 19.019], [6.554, 4.071, 23.304], [8.3, 2.946, 23.01], [1.301, 6.737, 24.401], [8.472, 3.808, 19.12], [9.924, 3.728, 21.174], [8.301, 5.474, 22.82], [8.378, 7.513, 21.026], [1.415, 6.154, 19.072], [4.993, 5.917, 19.683], [1.3, 0.228, 22.82], [9.229, 9.916, 14.882], [6.561, 9.323, 23.299], [4.738, 2.416, 20.695], [8.063, 7.131, 17.982], [3.712, 0.424, 15.71], [7.296, 8.117, 12.916], [4.917, 7.848, 11.981], [0.046, 7.957, 15.757], [3.714, 5.612, 12.456], [3.406, 5.999, 14.209], [1.568, 10.2, 14.736], [6.585, 3.66, 17.055], [2.427, 2.091, 16.538], [6.306, 7.298, 14.958], [5.382, 1.042, 16.897], [1.26, 8.981, 19.32], [0.1, 9.674, 15.732], [8.426, 5.875, 15.256], [8.222, 5.687, 12.425], [1.044, 6.235, 16.779], [6.656, 1.884, 17.611], [2.822, 4.783, 17.398], [1.79, 3.409, 17.384], [0.396, 4.127, 16.76], [6.572, 8.407, 21.299], [9.528, 6.239, 17.911], [5.5, 8.231, 13.661], [8.018, 1.207, 17.163], [10.422, -0.225, 17.31]]}, "notes_on_the_results": {"known_limit": "Where our DFT code holds a lanthanide's 4f shell in the core, it uses pslibrary's PAW files with an added f projector. That projector was set by agreement with VASP, so a repeat in VASP isn't wholly independent. "}, "run_times": ["melt and quench of 2 cells with the learned potential PET-MAD, 64 runs (170 atoms): 2,067 to 5,485 s each on 4 vCPUs (AMD EPYC, Intel Xeon).", "r²SCAN relaxation in our DFT code, 127 runs (170 atoms): 118 to 1,572 s each on 16 vCPUs (AMD EPYC, Intel Xeon).", "HSE06 single point in our DFT code, 4 runs (170 atoms): 917 to 1,765 s each on 16 vCPUs (AMD EPYC, Intel Xeon)."]}